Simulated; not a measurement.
{"formula": "AgNbF6", "space_group": "C2/m", "property": "Bader charges", "method": {"name": "r²SCAN, with Bader's analysis of the density", "program": "our DFT code", "known_error": "In our tests on over 100 crystals, our DFT code's and VASP's mean charges of an element differed by 0.01 e in the median, and by about 0.3 e at most, in perchlorates, where our DFT code's match a calculation with all the electrons."}, "notes": ["A Bader charge is not an oxidation state: in a salt it's usually smaller, and in an alloy it also counts how the atoms share the space.", "Our own script averages the atoms' charges, and gives any maximum of the density on a bond between two like atoms of a non-metal or metalloid to those atoms.", "The remaining notes are on the crystal's structure and ground state.", "r²SCAN puts Cu's and Ag's filled d levels too high, so such a compound's gap is typically 1 to 2 eV too narrow, and can close."], "structure": {"cell": {"a": 8.256, "b": 6.442, "c": 5.41, "beta": 115.24}, "sites": [["Ag", "2a", 0, 0, 0], ["Nb", "2d", 0, 0.5, 0.5], ["F", "4i", 0.2599, 0, 0.464], ["F", "8j", 0.0654, 0.2917, 0.776]], "relaxed_in": "r²SCAN", "starting_structure": "a calculated one from the Alexandria database"}, "values": {"mean_charges_e": {"Ag": 0.88, "Nb": 3.16, "F": -0.67}, "mean_basin_volumes_Å3": {"Ag": 20.7, "Nb": 8.5, "F": 16.1}}, "ground_state": {"method": "r²SCAN", "program": "our DFT code", "energy_above_hull_meV_per_atom": 10, "magnetic_order": "none"}, "notes_on_the_results": {"notes": ["The basins leave out 3% of the cell, where the density is under 0.001 electrons per bohr³.", "The remaining notes are on the crystal's structure and ground state.", "The crystal lies 10 meV per atom above another structure of this formula, one from the Materials Project in space group P4_2/mcm."]}, "run_times": {"this_property": ["Our DFT code, r²SCAN single point with Bader charges (8 atoms, 294 k-points): 18 s on 4 vCPUs (AMD EPYC)."]}}